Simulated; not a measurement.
{"subject": "A step of wet etching: the Si–N bond of SiF₃–NHSi(OH)₃, attacked in water by HF₂⁻, with 3 further water molecules", "context": "The cluster is a free molecule that stands for one site of silicon nitride, with no lattice to hold it. The etchant is met in buffered and dilute HF. Clusters and etchants are crossed systematically, so this needn't be a workable etch, and one step's rate isn't a film's etch rate.", "cluster_smiles": "O[Si](O)(O)[NH:2][Si:1](F)(F)F", "etchant_smiles": "[F-:3].F", "numbered_atoms": "1 is the centre, 2 leaves it, and 3 or an atom like it attacks. Protons on N, O, S and halogens are free to move, so the names are of the starting forms.", "total_charge": -1, "method": {"search": "A learned potential (OrbMol-v2), with a correction for the solvent that we fitted to DFT, searched at random for the complexes, intermediates and saddles, with protons passing directly or by way of the other molecules. It kept only paths on which the named etchant breaks the named bond, though a water may bind the centre too, and which leave the cluster's other bonds whole. So an attack by another of the molecules, on another bond or on a capping group may be faster. Most of that search ran on a quicker network that we taught to copy the potential, which then refined the lowest. All structures are closed shells, so no path by way of radicals, or of the solid's own electrons and holes, was searched.", "structures_and_vibrations": "B3LYP-D4 in PySCF, in a C-PCM continuum of water with SMD's radii (but at least 2 Å for metals), then converged the lowest candidates, followed each saddle downhill to both its ends by relaxations in short steps, and gave the vibrations, by differences of its forces. Its basis is def2-SVP on H to F, and def2-TZVP on heavier atoms without the main groups' f functions, with diffuse functions on N, chalcogens and halogens. Every structure, vibration and energy here is from DFT or beyond. ", "energies": "Final energies are single points by PySCF, in the def2-TZVPD basis with density fitting, in SMD's continuum of water at 25 °C, with SMD18's radii for Br and I and at least 2 Å for each metal. Elements past Kr have def2's scalar-relativistic core potentials, and there is no other relativity, no spin–orbit coupling and no counterpoise correction. The second continuum is C-PCM, with 1.2 times the van der Waals radii (1.32 Å for H, and at least 2.4 Å for metals) and no surface tensions. The values in a vacuum are on the same structures. There most ions with two or more negative charges don't bind their last electrons, which only the basis holds in. CCSD(T) is a composite estimate of its basis limit in a vacuum, with ωB97M-V's solvation energy added: Hartree–Fock in quadruple zeta, MP2's correlation extrapolated from triple and quadruple zeta (both by PySCF), and Psi4's DLPNO-CCSD(T) less its local MP2 in triple zeta, with its normal cut-offs, but for a tight one on pairs and looser ones on triples. The bases are jun-cc-pV(n+d)Z for H, B to F and Al to Cl, cc-pwCVnZ for the d block, and aug-cc-pwCVnZ less its highest diffuse shell for the heavier p block, with core potentials from Cu on. The d block's outer cores and the heavier p block's d shells are correlated, and other cores are frozen. On 14 small reactions of ours, the local approximation was 0.014 eV (0.6% of their mean size) from canonical CCSD(T) on average, and at most 0.04 eV (3%), and bound every complex a little too weakly.", "charges_and_bond_orders": "Charges, Wiberg's bond orders (both in intrinsic atomic orbitals) and frontier levels are ωB97M-V's in SMD. Atoms are numbered by their lines in that point's own structure, and angles are in degrees.", "free_energies": "A free energy adds to each method's energy the zero-point and thermal terms of a rigid rotor and harmonic oscillator, with Grimme's free-rotor entropy for soft modes, at 1 mol/L. Each state is the lowest arrangement that was found for it, with no symmetry number or entropy of conformers, so values are for one bond. Changes of conformer and of hydrogen bonds, the moves of protons away from an intermediate's centre or within the reactants' and products' complexes, and a metal's uptake of water are all taken to be fast.", "barriers_and_rates": "The barrier is the largest rise in free energy along the path, from the separate reactants, their complex, or any intermediate that is reached before that rise's top. B3LYP-D4, with estimated thermal terms, judges which minima off the path are so reached. But where such a minimum seemed deep enough to raise the barrier, and its way in lay within about 30 kJ/mol of that top, ωB97M-V at 25 °C settles it for all methods. Every method's barrier is along the path that is lowest by ωB97M-V, which needn't be its own lowest. Rates are Eyring's, with no tunnelling or recrossing. The continuum is that of pure water at 25 °C at every temperature, which is a rough stand-in for a hot or concentrated bath, and its own entropy is counted in the energy. Bringing molecules together costs a gas's entropy here, so a barrier from the separate reactants probably grows too fast with temperature, by roughly 15 kJ/mol in 100 K, and these rates give no reliable activation energy."}, "known_errors": "These calculations missed their check against measurements, in every method. On 31 measured rates of molecules in water, ωB97M-V's barriers are 13 kJ/mol (17%) off on average, which is over a hundredfold in rate. It orders 49 of 53 clearly different pairs of molecules' rates rightly, but its differences are about as far off as the measured ones are large. Against 19 etch rates of Si, Ge and their compounds, each taken as one site's barrier, it's 27 kJ/mol (30%) off, and orders only 16 of 21 clear pairs rightly, so it doesn't predict selectivities. Its 22 activation energies are 30 kJ/mol (51%) too low on average. No molecule tested an oxidation, fluoride's attack on Si, or any bond of Si or Ge but Si–O, and nothing tested HfO₂, ZrO₂, a low-k film or any III–V compound but AlN. For Si–N bonds, ωB97M-V's barriers are 38 kJ/mol (40%) too low on average against six etch rates of silicon nitride, and they wrongly make it faster than silica in dilute HF. In our own tests, three new searches in place of the one, with an earlier and less thorough way of following them up, moved 102 barriers by 4 kJ/mol (6%) on average, 13 of them by over 10, and by at most 26. Converging and vibrating the structures again in a triple-zeta basis on every atom moved 21 smaller cases' barriers by 1.2 kJ/mol (1.4%) on average, and by at most 4. The forces leave out the grid's response. Adding it, on a finer grid, moved 34 structures' free energies by 0.3 kJ/mol on average (0.4% of a typical barrier), and by at most 3.", "separate_reactants": {"about": "The zero of every level is the cluster alone at 1 mol/L, and the etchant together with its waters at 1 mol/L, each in the continuum. The etchant's waters are arranged as in a further search, for forms with fewer hydrogen bonds, whose softer vibrations lower the free energy. ", "cluster": {"centre": "Si6", "centre's_charge": 2.09, "centre's_neighbours": [{"atoms": "Si6–N5", "group": "NH(Si), which leaves", "length_ang": 1.672, "bond_order": 0.84, "charge": -1.24, "hydrogen_bonds_accepted": 0}, {"atoms": "Si6–F7", "group": "F", "length_ang": 1.592, "bond_order": 0.65, "charge": -0.57, "hydrogen_bonds_accepted": 0, "angle_from_the_leaving_atom": 115}, {"atoms": "Si6–F8", "group": "F", "length_ang": 1.592, "bond_order": 0.65, "charge": -0.57, "hydrogen_bonds_accepted": 0, "angle_from_the_leaving_atom": 114}, {"atoms": "Si6–F9", "group": "F", "length_ang": 1.59, "bond_order": 0.66, "charge": -0.57, "hydrogen_bonds_accepted": 0, "angle_from_the_leaving_atom": 110}], "highest_filled_eV": -10.99, "lowest_empty_eV": 0.519}, "etchant_with_its_waters": {"molecules": "HF₂⁻ + 3 H₂O", "highest_filled_eV": -11.33, "imaginary_modes_counted_as_real_per_cm": ["52i"]}}, "mechanism": "associative: the centre takes a new group, and the bond breaks afterwards", "lowest_path_found": [{"point": "the reactants' complex", "molecules": "Si₂H₄NO₃F₃ + HF₂⁻ + 3 H₂O", "free_energy_at_25_C_kJ_per_mol": {"ωB97M-V": 17.8, "PBE0-D3(BJ)": 12.5, "r²SCAN-D4": 4.0, "LC-ωPBE-D3(BJ)": 23.0, "ωB97M-V in C-PCM": 13.3}, "energy_without_thermal_terms_by_ωB97M-V_kJ_per_mol": -63.0, "centre": "Si6", "centre's_charge": 2.07, "centre's_neighbours": [{"atoms": "Si6–N5", "group": "NH(Si), which leaves", "length_ang": 1.665, "bond_order": 0.86, "charge": -1.25, "hydrogen_bonds_accepted": 0}, {"atoms": "Si6–F7", "group": "F", "length_ang": 1.597, "bond_order": 0.64, "charge": -0.57, "hydrogen_bonds_accepted": 0, "angle_from_the_leaving_atom": 111}, {"atoms": "Si6–F8", "group": "F", "length_ang": 1.595, "bond_order": 0.65, "charge": -0.57, "hydrogen_bonds_accepted": 0, "angle_from_the_leaving_atom": 117}, {"atoms": "Si6–F9", "group": "F", "length_ang": 1.592, "bond_order": 0.65, "charge": -0.57, "hydrogen_bonds_accepted": 0, "angle_from_the_leaving_atom": 112}]}, {"point": "saddle 1", "what": "Between the two ends of its descents, Si6–F10 forms and H19 moves from F10 to F11.", "unstable_mode_per_cm": "24i", "that_mode_mostly_changes": ["Si6–F10"], "free_energy_at_25_C_kJ_per_mol": {"ωB97M-V": 29.0, "PBE0-D3(BJ)": 21.6, "r²SCAN-D4": 17.8, "LC-ωPBE-D3(BJ)": 31.0, "ωB97M-V in C-PCM": 22.4}, "energy_without_thermal_terms_by_ωB97M-V_kJ_per_mol": -49.7, "centre": "Si6", "centre's_charge": 2.07, "centre's_neighbours": [{"atoms": "Si6–N5", "group": "NH(Si), which leaves", "length_ang": 1.662, "bond_order": 0.86, "charge": -1.25, "hydrogen_bonds_accepted": 0}, {"atoms": "Si6–F7", "group": "F", "length_ang": 1.593, "bond_order": 0.65, "charge": -0.57, "hydrogen_bonds_accepted": 0, "angle_from_the_leaving_atom": 111}, {"atoms": "Si6–F8", "group": "F", "length_ang": 1.595, "bond_order": 0.65, "charge": -0.57, "hydrogen_bonds_accepted": 0, "angle_from_the_leaving_atom": 115}, {"atoms": "Si6–F9", "group": "F", "length_ang": 1.596, "bond_order": 0.65, "charge": -0.57, "hydrogen_bonds_accepted": 0, "angle_from_the_leaving_atom": 114}, {"atoms": "Si6–F10", "group": "FH", "length_ang": 3.391, "bond_order": 0, "charge": -0.63, "hydrogen_bonds_accepted": 1, "angle_from_the_leaving_atom": 56}], "other_changing_bonds": [{"atoms": "F10–H19", "length_ang": 1.096, "bond_order": 0.45}, {"atoms": "F11–H19", "length_ang": 1.193, "bond_order": 0.36}]}, {"point": "intermediate 1", "what": "an adduct", "molecules": "Si₂H₄NO₃F₄⁻ + HF + 3 H₂O", "free_energy_at_25_C_kJ_per_mol": {"ωB97M-V": -16.2, "PBE0-D3(BJ)": -14.8, "r²SCAN-D4": -25.2, "LC-ωPBE-D3(BJ)": -7.7, "ωB97M-V in C-PCM": -19.4}, "energy_without_thermal_terms_by_ωB97M-V_kJ_per_mol": -108.3, "centre": "Si6", "centre's_charge": 2.0, "centre's_neighbours": [{"atoms": "Si6–N5", "group": "NH(Si), which leaves", "length_ang": 1.719, "bond_order": 0.77, "charge": -1.23, "hydrogen_bonds_accepted": 0}, {"atoms": "Si6–F7", "group": "F", "length_ang": 1.692, "bond_order": 0.52, "charge": -0.65, "hydrogen_bonds_accepted": 0, "angle_from_the_leaving_atom": 93}, {"atoms": "Si6–F8", "group": "F", "length_ang": 1.722, "bond_order": 0.47, "charge": -0.62, "hydrogen_bonds_accepted": 1, "angle_from_the_leaving_atom": 91}, {"atoms": "Si6–F9", "group": "F", "length_ang": 1.653, "bond_order": 0.57, "charge": -0.59, "hydrogen_bonds_accepted": 1, "angle_from_the_leaving_atom": 121}, {"atoms": "Si6–F10", "group": "F", "length_ang": 1.641, "bond_order": 0.59, "charge": -0.6, "hydrogen_bonds_accepted": 0, "angle_from_the_leaving_atom": 124}]}, {"point": "saddle 2", "what": "Between the two ends of its descents, H19 moves from O14 to N5.", "unstable_mode_per_cm": "996i", "that_mode_mostly_changes": ["N5–H19", "O14–H19"], "free_energy_at_25_C_kJ_per_mol": {"ωB97M-V": 12.6, "PBE0-D3(BJ)": 4.2, "r²SCAN-D4": -9.5, "LC-ωPBE-D3(BJ)": 13.5, "ωB97M-V in C-PCM": 10.3}, "energy_without_thermal_terms_by_ωB97M-V_kJ_per_mol": -78.4, "centre": "Si6", "centre's_charge": 2.04, "centre's_neighbours": [{"atoms": "Si6–N5", "group": "NH(Si), which leaves", "length_ang": 1.791, "bond_order": 0.62, "charge": -1.11, "hydrogen_bonds_accepted": 1}, {"atoms": "Si6–F7", "group": "F", "length_ang": 1.631, "bond_order": 0.61, "charge": -0.6, "hydrogen_bonds_accepted": 0, "angle_from_the_leaving_atom": 121}, {"atoms": "Si6–F8", "group": "F", "length_ang": 1.694, "bond_order": 0.51, "charge": -0.63, "hydrogen_bonds_accepted": 0, "angle_from_the_leaving_atom": 90}, {"atoms": "Si6–F9", "group": "F", "length_ang": 1.684, "bond_order": 0.53, "charge": -0.64, "hydrogen_bonds_accepted": 0, "angle_from_the_leaving_atom": 90}, {"atoms": "Si6–F10", "group": "F", "length_ang": 1.632, "bond_order": 0.61, "charge": -0.6, "hydrogen_bonds_accepted": 0, "angle_from_the_leaving_atom": 120}], "other_changing_bonds": [{"atoms": "N5–H19", "length_ang": 1.291, "bond_order": 0.43}, {"atoms": "O14–H19", "length_ang": 1.238, "bond_order": 0.4}]}, {"point": "intermediate 2", "what": "an adduct", "molecules": "Si₂H₅NO₃F₄ + F⁻ + 3 H₂O", "free_energy_at_25_C_kJ_per_mol": {"ωB97M-V": -13.1, "PBE0-D3(BJ)": -14.7, "r²SCAN-D4": -26.9, "LC-ωPBE-D3(BJ)": -9.2, "ωB97M-V in C-PCM": -16.8}, "energy_without_thermal_terms_by_ωB97M-V_kJ_per_mol": -104.7, "centre": "Si6", "centre's_charge": 2.06, "centre's_neighbours": [{"atoms": "Si6–N5", "group": "NH₂(Si), which leaves", "length_ang": 1.913, "bond_order": 0.48, "charge": -0.99, "hydrogen_bonds_accepted": 0}, {"atoms": "Si6–F7", "group": "F", "length_ang": 1.661, "bond_order": 0.57, "charge": -0.62, "hydrogen_bonds_accepted": 0, "angle_from_the_leaving_atom": 178}, {"atoms": "Si6–F8", "group": "F", "length_ang": 1.627, "bond_order": 0.6, "charge": -0.59, "hydrogen_bonds_accepted": 0, "angle_from_the_leaving_atom": 88}, {"atoms": "Si6–F9", "group": "F", "length_ang": 1.624, "bond_order": 0.6, "charge": -0.6, "hydrogen_bonds_accepted": 0, "angle_from_the_leaving_atom": 89}, {"atoms": "Si6–F10", "group": "F", "length_ang": 1.628, "bond_order": 0.6, "charge": -0.59, "hydrogen_bonds_accepted": 0, "angle_from_the_leaving_atom": 88}]}, {"point": "saddle 3", "what": "Between the two ends of its descents, Si6–O14 forms.", "unstable_mode_per_cm": "89i", "that_mode_mostly_changes": ["Si6–O14"], "free_energy_at_25_C_kJ_per_mol": {"ωB97M-V": -4.8, "PBE0-D3(BJ)": -3.7, "r²SCAN-D4": -17.7, "LC-ωPBE-D3(BJ)": 0.5, "ωB97M-V in C-PCM": -6.0}, "energy_without_thermal_terms_by_ωB97M-V_kJ_per_mol": -96.7, "centre": "Si6", "centre's_charge": 2.05, "centre's_neighbours": [{"atoms": "Si6–N5", "group": "NH₂(Si), which leaves", "length_ang": 1.93, "bond_order": 0.48, "charge": -0.98, "hydrogen_bonds_accepted": 0}, {"atoms": "Si6–F7", "group": "F", "length_ang": 1.657, "bond_order": 0.58, "charge": -0.62, "hydrogen_bonds_accepted": 0, "angle_from_the_leaving_atom": 174}, {"atoms": "Si6–F8", "group": "F", "length_ang": 1.632, "bond_order": 0.6, "charge": -0.6, "hydrogen_bonds_accepted": 0, "angle_from_the_leaving_atom": 87}, {"atoms": "Si6–F9", "group": "F", "length_ang": 1.621, "bond_order": 0.6, "charge": -0.6, "hydrogen_bonds_accepted": 0, "angle_from_the_leaving_atom": 91}, {"atoms": "Si6–F10", "group": "F", "length_ang": 1.63, "bond_order": 0.59, "charge": -0.59, "hydrogen_bonds_accepted": 0, "angle_from_the_leaving_atom": 88}, {"atoms": "Si6–O14", "group": "OH₂", "length_ang": 3.195, "bond_order": 0.04, "charge": -0.84, "hydrogen_bonds_accepted": 0, "angle_from_the_leaving_atom": 89}]}, {"point": "intermediate 3", "what": "an adduct", "molecules": "Si₂H₇NO₄F₄ + F⁻ + 2 H₂O", "free_energy_at_25_C_kJ_per_mol": {"ωB97M-V": -53.1, "PBE0-D3(BJ)": -47.3, "r²SCAN-D4": -64.6, "LC-ωPBE-D3(BJ)": -49.0, "ωB97M-V in C-PCM": -55.3}, "energy_without_thermal_terms_by_ωB97M-V_kJ_per_mol": -153.7, "centre": "Si6", "centre's_charge": 1.98, "centre's_neighbours": [{"atoms": "Si6–N5", "group": "NH₂(Si), which leaves", "length_ang": 1.972, "bond_order": 0.43, "charge": -0.97, "hydrogen_bonds_accepted": 0}, {"atoms": "Si6–F7", "group": "F", "length_ang": 1.673, "bond_order": 0.54, "charge": -0.63, "hydrogen_bonds_accepted": 0, "angle_from_the_leaving_atom": 179}, {"atoms": "Si6–F8", "group": "F", "length_ang": 1.684, "bond_order": 0.52, "charge": -0.64, "hydrogen_bonds_accepted": 0, "angle_from_the_leaving_atom": 87}, {"atoms": "Si6–F9", "group": "F", "length_ang": 1.677, "bond_order": 0.53, "charge": -0.64, "hydrogen_bonds_accepted": 0, "angle_from_the_leaving_atom": 88}, {"atoms": "Si6–F10", "group": "F", "length_ang": 1.687, "bond_order": 0.5, "charge": -0.63, "hydrogen_bonds_accepted": 0, "angle_from_the_leaving_atom": 88}, {"atoms": "Si6–O14", "group": "OH₂", "length_ang": 1.863, "bond_order": 0.42, "charge": -0.72, "hydrogen_bonds_accepted": 0, "angle_from_the_leaving_atom": 89}]}, {"point": "saddle 4", "what": "Between the two ends of its descents, Si6–N5 breaks and H25 moves from O14 to F11.", "unstable_mode_per_cm": "65i", "that_mode_mostly_changes": ["N5–Si6"], "free_energy_at_25_C_kJ_per_mol": {"ωB97M-V": -29.3, "PBE0-D3(BJ)": -24.8, "r²SCAN-D4": -40.3, "LC-ωPBE-D3(BJ)": -20.9, "ωB97M-V in C-PCM": -36.3}, "energy_without_thermal_terms_by_ωB97M-V_kJ_per_mol": -116.2, "centre": "Si6", "centre's_charge": 2.04, "centre's_neighbours": [{"atoms": "Si6–N5", "group": "NH₂(Si), which leaves", "length_ang": 3.048, "bond_order": 0.06, "charge": -1.04, "hydrogen_bonds_accepted": 0}, {"atoms": "Si6–F7", "group": "F", "length_ang": 1.63, "bond_order": 0.59, "charge": -0.61, "hydrogen_bonds_accepted": 0, "angle_from_the_leaving_atom": 176}, {"atoms": "Si6–F8", "group": "F", "length_ang": 1.7, "bond_order": 0.51, "charge": -0.61, "hydrogen_bonds_accepted": 1, "angle_from_the_leaving_atom": 87}, {"atoms": "Si6–F9", "group": "F", "length_ang": 1.649, "bond_order": 0.58, "charge": -0.61, "hydrogen_bonds_accepted": 0, "angle_from_the_leaving_atom": 71}, {"atoms": "Si6–F10", "group": "F", "length_ang": 1.674, "bond_order": 0.54, "charge": -0.64, "hydrogen_bonds_accepted": 0, "angle_from_the_leaving_atom": 83}, {"atoms": "Si6–O14", "group": "OH", "length_ang": 1.691, "bond_order": 0.64, "charge": -0.83, "hydrogen_bonds_accepted": 1, "angle_from_the_leaving_atom": 76}], "other_changing_bonds": [{"atoms": "F11–H25", "length_ang": 1.056, "bond_order": 0.5}, {"atoms": "O14–H25", "length_ang": 1.317, "bond_order": 0.32}]}, {"point": "the products' complex", "molecules": "SiHOF₅²⁻ + SiH₆NO₃⁺ + 2 H₂O", "free_energy_at_25_C_kJ_per_mol": {"ωB97M-V": -81.5, "PBE0-D3(BJ)": -73.1, "r²SCAN-D4": -93.8, "LC-ωPBE-D3(BJ)": -73.1, "ωB97M-V in C-PCM": -82.7}, "energy_without_thermal_terms_by_ωB97M-V_kJ_per_mol": -178.4, "centre": "Si6", "centre's_charge": 1.98, "centre's_neighbours": [{"atoms": "Si6–N5", "group": "NH₃(Si), which leaves", "length_ang": 4.067, "bond_order": 0, "charge": -0.82, "hydrogen_bonds_accepted": 0}, {"atoms": "Si6–F7", "group": "F", "length_ang": 1.735, "bond_order": 0.47, "charge": -0.62, "hydrogen_bonds_accepted": 1}, {"atoms": "Si6–F8", "group": "F", "length_ang": 1.699, "bond_order": 0.51, "charge": -0.65, "hydrogen_bonds_accepted": 0}, {"atoms": "Si6–F9", "group": "F", "length_ang": 1.701, "bond_order": 0.52, "charge": -0.65, "hydrogen_bonds_accepted": 0}, {"atoms": "Si6–F10", "group": "F", "length_ang": 1.705, "bond_order": 0.5, "charge": -0.66, "hydrogen_bonds_accepted": 0}, {"atoms": "Si6–F11", "group": "F", "length_ang": 1.746, "bond_order": 0.44, "charge": -0.6, "hydrogen_bonds_accepted": 2}, {"atoms": "Si6–O12", "group": "OH", "length_ang": 1.767, "bond_order": 0.54, "charge": -0.88, "hydrogen_bonds_accepted": 1}]}], "barrier": {"at_25_C_kJ_per_mol": {"ωB97M-V": 29.0, "PBE0-D3(BJ)": 22.4, "r²SCAN-D4": 24.2, "LC-ωPBE-D3(BJ)": 31.0, "ωB97M-V in C-PCM": 29.7}, "range_over_the_methods_kJ_per_mol": 8.6, "that_range_as_percent_of_ωB97M-V's_barrier": 30, "by_ωB97M-V_it_runs": "from the separate reactants to saddle 1", "its_parts_by_ωB97M-V_kJ_per_mol": {"energy_in_a_vacuum": -96.7, "the_continuum": 47.0, "zero_point_energy": 12.3, "thermal_enthalpy": -8.0, "minus_T_times_entropy": 74.3}, "the_same_rise_by_the_structures'_B3LYP-D4_kJ_per_mol": 14.8}, "rates": [{"celsius": 25, "barrier_by_ωB97M-V_kJ_per_mol": 29.0, "log10_of_the_rate_per_second_with_1_mol_per_L_of_etchant": {"ωB97M-V": 7.7, "PBE0-D3(BJ)": 8.9, "r²SCAN-D4": 8.5, "LC-ωPBE-D3(BJ)": 7.4, "ωB97M-V in C-PCM": 7.6}, "log10_of_the_dilute_rate_constant_from_the_separate_reactants_by_ωB97M-V_L_per_mol_s": 7.7}, {"celsius": 80, "barrier_by_ωB97M-V_kJ_per_mol": 42.2, "log10_of_the_rate_per_second_with_1_mol_per_L_of_etchant": {"ωB97M-V": 6.6, "PBE0-D3(BJ)": 7.7, "r²SCAN-D4": 8.3, "LC-ωPBE-D3(BJ)": 6.3, "ωB97M-V in C-PCM": 7.6}}], "ways_into_side_wells": [{"from": "intermediate 2", "to": "an adduct", "point": "saddle 5", "what": "Between the two ends of its descents, Si6–O14 forms and H24 moves from O14 to F11.", "unstable_mode_per_cm": "78i", "that_mode_mostly_changes": ["Si6–O14"], "free_energy_at_25_C_kJ_per_mol": {"ωB97M-V": 8.8, "PBE0-D3(BJ)": 8.1, "r²SCAN-D4": -5.7, "LC-ωPBE-D3(BJ)": 12.3, "ωB97M-V in C-PCM": 5.4}, "energy_without_thermal_terms_by_ωB97M-V_kJ_per_mol": -77.1, "centre": "Si6", "centre's_charge": 2.05, "centre's_neighbours": [{"atoms": "Si6–N5", "group": "NH₂(Si), which leaves", "length_ang": 1.934, "bond_order": 0.47, "charge": -0.97, "hydrogen_bonds_accepted": 0}, {"atoms": "Si6–F7", "group": "F", "length_ang": 1.655, "bond_order": 0.58, "charge": -0.62, "hydrogen_bonds_accepted": 0, "angle_from_the_leaving_atom": 175}, {"atoms": "Si6–F8", "group": "F", "length_ang": 1.628, "bond_order": 0.59, "charge": -0.6, "hydrogen_bonds_accepted": 0, "angle_from_the_leaving_atom": 87}, {"atoms": "Si6–F9", "group": "F", "length_ang": 1.628, "bond_order": 0.59, "charge": -0.6, "hydrogen_bonds_accepted": 0, "angle_from_the_leaving_atom": 87}, {"atoms": "Si6–F10", "group": "F", "length_ang": 1.625, "bond_order": 0.6, "charge": -0.6, "hydrogen_bonds_accepted": 0, "angle_from_the_leaving_atom": 90}, {"atoms": "Si6–O14", "group": "OH₂", "length_ang": 3.08, "bond_order": 0.05, "charge": -0.77, "hydrogen_bonds_accepted": 1, "angle_from_the_leaving_atom": 100}], "other_imaginary_modes_counted_as_real_per_cm": ["61i"]}, {"from": "an adduct", "to": "an adduct", "point": "saddle 6", "what": "Between the two ends of its descents, Si6–F10 breaks and H18 moves from F11 to F10.", "unstable_mode_per_cm": "94i", "that_mode_mostly_changes": ["Si6–F10"], "free_energy_at_25_C_kJ_per_mol": {"ωB97M-V": 7.3, "PBE0-D3(BJ)": 12.1, "r²SCAN-D4": -3.1, "LC-ωPBE-D3(BJ)": 13.7, "ωB97M-V in C-PCM": 2.5}, "energy_without_thermal_terms_by_ωB97M-V_kJ_per_mol": -87.5, "centre": "Si6", "centre's_charge": 1.98, "centre's_neighbours": [{"atoms": "Si6–N5", "group": "NH₂(Si), which leaves", "length_ang": 1.945, "bond_order": 0.46, "charge": -0.97, "hydrogen_bonds_accepted": 0}, {"atoms": "Si6–F7", "group": "F", "length_ang": 1.655, "bond_order": 0.57, "charge": -0.61, "hydrogen_bonds_accepted": 0, "angle_from_the_leaving_atom": 85}, {"atoms": "Si6–F8", "group": "F", "length_ang": 1.641, "bond_order": 0.57, "charge": -0.62, "hydrogen_bonds_accepted": 0, "angle_from_the_leaving_atom": 93}, {"atoms": "Si6–F9", "group": "F", "length_ang": 1.667, "bond_order": 0.56, "charge": -0.62, "hydrogen_bonds_accepted": 0, "angle_from_the_leaving_atom": 169}, {"atoms": "Si6–F10", "group": "FH", "length_ang": 2.465, "bond_order": 0.12, "charge": -0.56, "hydrogen_bonds_accepted": 0, "angle_from_the_leaving_atom": 87}, {"atoms": "Si6–O14", "group": "OH", "length_ang": 1.678, "bond_order": 0.67, "charge": -0.9, "hydrogen_bonds_accepted": 0, "angle_from_the_leaving_atom": 87}], "other_changing_bonds": [{"atoms": "F10–H18", "length_ang": 1.053, "bond_order": 0.5}, {"atoms": "F11–H18", "length_ang": 1.258, "bond_order": 0.31}]}], "net_reaction": {"about": "That bond's reaction with the neutral reagent, between separate molecules in the continuum with no explicit water, each at 1 mol/L but for water, which is pure. Against eight measured equilibria, ωB97M-V's net reactions are 28 kJ/mol (109%) too favourable for the four in which HF replaces a borate's OH, and 6 (47%) off on average for the rest. Against the NBS tables (Wagman et al., J. Phys. Chem. Ref. Data 11, Suppl. 2, 1982), ωB97M-V in SMD hydrates a lone HF 14 kJ/mol (43%) too weakly, and a water 4 kJ/mol (16%) too strongly, which by itself makes the side with HF too high.", "smiles": "F + O[Si](O)(O)N[Si](F)(F)F >> F[Si](F)(F)F + N[Si](O)(O)O", "free_energy_at_25_C_kJ_per_mol": {"ωB97M-V": -43.1, "PBE0-D3(BJ)": -40.6, "r²SCAN-D4": -48.9, "LC-ωPBE-D3(BJ)": -37.7, "CCSD(T)": -46.7, "ωB97M-V in C-PCM": -44.3}, "energy_without_thermal_terms_by_ωB97M-V_kJ_per_mol": -34.6}, "other_saddles_or_held_points": {"about": "These are the structures' own B3LYP-D4 energies, with no thermal terms, above the reactants' complex. None is on the paths above.", "list": [{"between": ["the products' complex", "an adduct"], "is_a_saddle": true, "energy_kJ_per_mol": -47.7, "changing_bonds_ang": ["N–Si 3.39"]}, {"between": ["the products' complex", "an adduct"], "is_a_saddle": false, "energy_kJ_per_mol": -36.5, "changing_bonds_ang": ["N–Si 3.01"]}, {"between": ["intermediate 3", "an adduct"], "is_a_saddle": true, "energy_kJ_per_mol": -20.9, "changing_bonds_ang": ["F–H 2.35"]}, {"between": ["intermediate 2", "an adduct"], "is_a_saddle": true, "energy_kJ_per_mol": -19.1, "changing_bonds_ang": ["Si–F 3.05"]}, {"between": ["an adduct", "an adduct"], "is_a_saddle": true, "energy_kJ_per_mol": 1.6, "changing_bonds_ang": ["F–H 1.12", "F–H 1.17", "O–H 1.28", "O–H 1.15"]}, {"between": ["an adduct", "an adduct"], "is_a_saddle": true, "energy_kJ_per_mol": 4.8, "changing_bonds_ang": ["N–H 1.31", "F–H 1.13", "F–H 1.15", "O–H 1.22"]}, {"between": ["intermediate 1", "an adduct"], "is_a_saddle": true, "energy_kJ_per_mol": 6.2, "changing_bonds_ang": ["N–H 1.07", "Si–F 2.75", "F–H 1.54"]}, {"between": ["the reactants' complex", "an adduct"], "is_a_saddle": true, "energy_kJ_per_mol": 9.4, "changing_bonds_ang": ["Si–O 2.19", "F–H 1.08", "O–H 1.29"]}]}, "starts_in_the_search": 9219, "doubts": ["Some of these results are doubtful; see the notes after them."], "series": ["SiF₃ bound to N, in which what changes is the group that leaves", "MF₃–NHM(OH)₃, in which what changes is the element M", "SiF₃–NHSi(OH)₃ with each etchant"], "structures_ang": {"the separate cluster": ["O -2.214 -0.856 0.028", "Si -0.691 -0.526 0.511", "O -0.773 -0.375 2.138", "O 0.440 -1.610 0.039", "N -0.177 0.887 -0.328", "Si 1.222 1.124 -1.213", "F 1.352 0.213 -2.513", "F 2.561 0.841 -0.400", "F 1.304 2.630 -1.719", "H -2.801 -1.369 0.605", "H 0.039 -0.198 2.639", "H 0.555 -2.449 0.509", "H -0.816 1.686 -0.296"], "the reactants' complex": ["O -0.491 0.268 2.568", "Si 0.924 0.492 1.793", "O 2.018 0.254 2.996", "O 1.170 1.969 1.160", "N 1.045 -0.666 0.504", "Si 0.469 -2.226 0.423", "F 0.530 -2.935 1.852", "F -1.051 -2.419 -0.020", "F 1.312 -3.134 -0.577", "F -0.057 -1.076 -2.637", "F 1.847 0.110 -2.195", "O 0.470 2.308 -1.381", "O -1.792 0.653 -1.538", "O -2.674 0.295 1.029", "H -1.321 0.276 2.015", "H 2.954 0.393 2.790", "H 0.881 2.146 0.217", "H 1.482 -0.321 -0.364", "H 0.884 -0.512 -2.458", "H 1.065 1.624 -1.765", "H -0.416 1.884 -1.440", "H -1.241 -0.052 -1.958", "H -2.490 0.854 -2.180", "H -2.382 0.372 0.086", "H -3.136 -0.556 1.079"], "saddle 1": ["O -0.612 0.483 2.390", "Si 0.890 0.583 1.771", "O 1.852 0.432 3.094", "O 1.259 1.992 1.045", "N 1.124 -0.684 0.612", "Si 0.672 -2.284 0.602", "F -0.005 -2.701 1.983", "F -0.373 -2.691 -0.532", "F 1.883 -3.298 0.377", "F 2.211 -0.745 -1.997", "F 0.253 -0.676 -3.179", "O -0.283 2.767 -0.988", "O -1.597 0.504 -1.788", "O -2.496 -0.292 0.666", "H -1.341 0.192 1.774", "H 2.809 0.521 2.979", "H 0.695 2.291 0.277", "H 1.635 -0.427 -0.247", "H 1.280 -0.715 -2.573", "H -0.803 1.980 -1.290", "H -0.945 3.403 -0.676", "H -0.914 0.015 -2.327", "H -2.328 0.685 -2.398", "H -2.175 -0.093 -0.248", "H -2.691 -1.241 0.673"], "intermediate 1": ["O 0.846 1.102 -0.900", "Si 0.026 0.017 -1.831", "O 0.444 0.178 -3.416", "O -1.550 0.458 -1.860", "N 0.348 -1.596 -1.345", "Si 0.164 -2.411 0.156", "F 0.855 -3.835 -0.442", "F -0.544 -1.012 0.868", "F 1.335 -2.340 1.321", "F -1.173 -3.255 0.597", "F 0.904 2.119 2.735", "O -0.533 2.628 0.878", "O 2.404 0.357 1.173", "O -2.541 0.767 0.710", "H 1.474 0.768 -0.202", "H 1.363 0.003 -3.665", "H -2.013 0.593 -1.003", "H 0.727 -2.183 -2.088", "H 0.256 2.350 1.959", "H -1.363 2.099 0.945", "H -0.047 2.191 0.132", "H 2.151 -0.553 1.405", "H 1.957 0.921 1.838", "H -3.451 0.655 1.026", "H -2.041 -0.020 1.007"], "saddle 2": ["O -1.703 -1.263 -0.718", "Si -0.335 -1.663 0.055", "O -0.472 -3.111 0.795", "O 0.949 -1.823 -0.934", "N 0.072 -0.365 1.210", "Si -0.659 -0.230 2.840", "F -0.332 -1.320 4.009", "F -1.969 -1.177 2.334", "F 0.637 0.717 3.349", "F -1.689 0.991 3.177", "F -1.447 0.895 -2.064", "O 0.974 0.212 -2.735", "O 2.109 2.075 -1.058", "O -0.338 1.820 0.008", "H -1.692 -0.431 -1.284", "H -1.136 -3.185 1.498", "H 1.051 -1.140 -1.648", "H 1.092 -0.281 1.292", "H -0.168 0.756 0.618", "H 1.115 0.045 -3.678", "H 0.023 0.501 -2.634", "H 2.335 2.908 -1.500", "H 1.854 1.455 -1.781", "H -0.847 1.558 -0.830", "H 0.575 2.058 -0.321"], "intermediate 2": ["O 0.693 0.486 1.860", "Si 0.789 1.449 0.571", "O 0.908 3.022 0.988", "O 1.961 1.038 -0.469", "N -0.806 1.438 -0.275", "Si -0.899 0.954 -2.124", "F -0.920 0.510 -3.724", "F -0.014 2.275 -2.469", "F -2.509 1.163 -2.079", "F -0.327 -0.509 -1.697", "F 1.205 -1.949 1.596", "O 2.671 -1.522 -0.486", "O -1.113 -2.745 0.762", "O -2.555 -0.440 0.970", "H 0.901 -0.509 1.783", "H 1.709 3.339 1.432", "H 2.272 0.087 -0.515", "H -1.240 2.363 -0.170", "H -0.209 -2.490 1.101", "H 3.604 -1.661 -0.262", "H 2.158 -1.790 0.329", "H -2.078 -1.307 0.895", "H -1.417 -3.452 1.350", "H -3.334 -0.534 0.402", "H -1.449 0.783 0.230"], "saddle 3": ["O -0.788 2.243 -2.131", "Si -1.055 1.011 -1.098", "O -2.417 1.435 -0.323", "O -1.094 -0.419 -1.830", "N 0.254 0.969 0.154", "Si 2.118 1.166 -0.307", "F 3.732 1.171 -0.683", "F 2.447 0.564 1.173", "F 1.976 2.781 -0.282", "F 1.760 0.555 -1.775", "F -0.191 -2.488 -0.801", "O -3.038 -0.253 1.662", "O -0.610 -1.493 1.535", "O 2.371 -2.019 -0.333", "H -0.111 2.137 -2.815", "H -2.717 0.848 0.428", "H -0.719 -1.280 -1.422", "H 0.057 1.699 0.850", "H 0.135 0.092 0.700", "H -3.136 0.192 2.518", "H -2.192 -0.763 1.730", "H -0.463 -2.016 0.697", "H -0.154 -1.970 2.243", "H 2.418 -1.954 0.632", "H 1.418 -2.210 -0.522"], "intermediate 3": ["O -0.710 2.203 -2.023", "Si -1.021 1.013 -0.951", "O -2.332 1.543 -0.148", "O -1.272 -0.438 -1.618", "N 0.351 0.879 0.206", "Si 2.207 0.764 -0.450", "F 3.787 0.637 -0.985", "F 2.693 0.856 1.159", "F 2.179 2.430 -0.637", "F 1.592 0.498 -1.998", "F 0.187 -2.372 -0.817", "O -3.201 -0.395 1.508", "O -0.769 -1.667 1.576", "O 2.148 -1.086 -0.235", "H 0.102 2.096 -2.542", "H -2.735 0.890 0.487", "H -0.710 -1.231 -1.372", "H 0.340 1.708 0.811", "H 0.162 0.097 0.854", "H -3.409 -0.085 2.403", "H -2.372 -0.925 1.606", "H -0.456 -2.101 0.745", "H -0.507 -2.256 2.298", "H 2.435 -1.390 0.641", "H 1.311 -1.667 -0.520"], "saddle 4": ["O -1.913 -2.970 -0.126", "Si -0.695 -1.873 -0.228", "O 0.706 -2.720 -0.347", "O -0.981 -0.960 -1.570", "N -0.640 -0.847 1.125", "Si 2.144 0.388 1.264", "F 3.645 0.995 1.451", "F 2.629 -0.825 0.177", "F 2.018 -0.788 2.413", "F 1.396 1.453 2.318", "F 1.188 0.433 -2.286", "O -0.647 2.815 0.191", "O -2.549 1.292 -1.051", "O 1.419 1.174 -0.046", "H -2.013 -3.625 -0.833", "H 1.519 -2.192 -0.211", "H -0.210 -0.477 -1.951", "H -1.237 -0.024 1.156", "H -0.518 -1.238 2.057", "H -0.951 2.953 1.101", "H -1.372 2.301 -0.249", "H -2.064 0.479 -1.320", "H -2.892 1.668 -1.876", "H 0.683 1.829 0.136", "H 1.337 0.760 -1.293"], "the products' complex": ["O -1.697 -0.928 -0.173", "Si -2.005 0.533 0.393", "O -3.335 0.447 1.322", "O -2.124 1.760 -0.649", "N -0.608 0.942 1.497", "Si 2.056 -0.903 -0.961", "F 1.887 -1.443 0.680", "F 2.780 -2.380 -1.384", "F 3.560 -0.236 -0.529", "F 2.254 -0.293 -2.541", "F 1.279 0.597 -0.515", "O 0.451 -1.528 -1.355", "O -0.075 2.118 -2.295", "O 0.153 -1.468 2.737", "H -0.808 -1.169 -0.649", "H -3.808 1.257 1.568", "H -0.735 1.806 2.037", "H 0.253 1.040 0.928", "H 0.568 1.547 -1.821", "H -0.408 0.158 2.162", "H 0.470 -2.473 -1.558", "H -0.201 1.695 -3.158", "H -1.393 1.922 -1.316", "H 0.666 -1.454 3.559", "H 0.821 -1.548 2.019"], "saddle 5": ["O 1.622 0.593 -0.182", "Si 0.815 -0.717 -0.616", "O 1.471 -1.406 -1.935", "O 0.641 -1.914 0.453", "N -0.858 -0.201 -1.143", "Si -2.206 0.644 -0.044", "F -3.270 1.361 1.002", "F -1.283 1.984 -0.091", "F -2.290 -0.761 0.775", "F -3.240 0.629 -1.298", "F 1.591 1.849 1.889", "O 2.343 0.258 -3.866", "O -0.046 -1.640 2.993", "O -0.660 0.911 2.607", "H 1.590 1.124 0.721", "H 1.810 -0.816 -2.658", "H 0.365 -1.794 1.408", "H -1.306 -1.037 -1.540", "H -0.730 0.421 -1.952", "H 2.570 -0.195 -4.694", "H 3.164 0.698 -3.595", "H -0.842 -2.157 3.190", "H -0.346 -0.690 2.970", "H 0.215 1.353 2.387", "H -1.119 1.503 3.219"], "saddle 6": ["O 0.261 1.254 2.456", "Si 0.740 1.145 0.908", "O 2.295 1.632 0.931", "O -0.215 1.994 -0.084", "N 0.659 -0.590 0.415", "Si 1.742 -1.294 -1.039", "F 0.869 -2.685 -0.839", "F 3.006 -1.618 -0.043", "F 2.404 -1.908 -2.440", "F -0.224 -0.964 -2.489", "F -1.630 0.762 -1.871", "O -2.326 0.561 2.673", "O -2.362 -0.716 0.249", "O 1.995 0.297 -1.509", "H -0.700 1.052 2.625", "H 2.740 1.488 0.076", "H -0.748 1.564 -0.807", "H -0.864 -0.166 -2.239", "H 0.900 -1.170 1.229", "H -0.334 -0.833 0.246", "H -2.461 0.109 1.804", "H -2.298 -0.172 -0.570", "H -2.933 -1.466 0.027", "H -2.933 1.317 2.663", "H 2.417 0.406 -2.374"]}, "notes_on_the_results": {"doubts": ["For saddle 1: the surface is so flat that the vibrations don't confirm it as a saddle."]}, "run_times": ["search by a learned potential (OrbMol-v2) plus a model of solvation (25 atoms): 932 s on 32 vCPUs (AMD EPYC).", "convergence of saddles, with the descents to their ends, by B3LYP-D4 in C-PCM water, in PySCF, 13 runs (25 atoms): 313 to 1,001 s each on 8 vCPUs (AMD EPYC, Intel Xeon).", "relaxation of the lowest candidates by B3LYP-D4 in C-PCM water, in PySCF, 7 runs (25 atoms): 224 to 600 s each on 8 vCPUs (AMD EPYC, Intel Xeon).", "vibrations by B3LYP-D4 in C-PCM water, in PySCF, 12 runs (13 to 25 atoms): 171 to 1,326 s each on 16 vCPUs (AMD EPYC, Intel Xeon).", "def2-TZVPD single points in PySCF, in four functionals in SMD water, and in ωB97M-V also in C-PCM and a vacuum, 17 runs (25 atoms): 512 to 982 s each on 8 vCPUs (AMD EPYC, Intel Xeon).", "search by a learned potential (OrbMol-v2) plus a model of solvation, 4 runs (12 to 25 atoms): 114 to 1,094 s each on 16 vCPUs (AMD EPYC).", "relaxed scan of a bond by B3LYP-D4 in C-PCM water, in PySCF (25 atoms): 412 s on 8 vCPUs (AMD EPYC).", "relaxation of the lowest candidates by B3LYP-D4 in C-PCM water, in PySCF, 8 runs (2 to 13 atoms): 12 to 199 s each on 4 vCPUs (AMD EPYC, Intel Xeon).", "vibrations by B3LYP-D4 in C-PCM water, in PySCF, 6 runs (2 to 12 atoms): 7 to 189 s each on 4 vCPUs (AMD EPYC, Intel Xeon).", "def2-TZVPD single points in PySCF, in four functionals in SMD water, and in ωB97M-V also in C-PCM and a vacuum, 6 runs (2 to 13 atoms): 11 to 250 s each on 4 vCPUs (AMD EPYC, Intel Xeon).", "search by a learned potential (OrbMol-v2) plus a model of solvation, 3 runs (2 to 10 atoms): 11 to 237 s each on 4 vCPUs (AMD EPYC, Intel Xeon)."]}